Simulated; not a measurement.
{"formula": "Pd2Pt8Ge", "space_group": "C2/m", "property": "Bader charges", "method": {"name": "r²SCAN, with Bader's analysis of the density", "program": "our DFT code", "known_error": "In our tests on over 100 crystals, our DFT code's and VASP's mean charges of an element differed by 0.01 e in the median, and by about 0.3 e at most, in perchlorates, where our DFT code's match a calculation with all the electrons."}, "notes": ["A Bader charge is not an oxidation state: in a salt it's usually smaller, and in an alloy it also counts how the atoms share the space.", "Our own script averages the atoms' charges, and gives any maximum of the density on a bond between two like atoms of a non-metal or metalloid to those atoms.", "Electrons between the atoms, as in an electride, count as an atom's unless the density has a maximum there.", "The values leave out spin–orbit coupling."], "values": {"mean_charges_e": {"Pd": 0.12, "Pt": -0.14, "Ge": 0.87}, "mean_basin_volumes_Å3": {"Pd": 14.0, "Pt": 15.9, "Ge": 11.3}}, "structure": {"cell": {"a": 14.064, "b": 3.991, "c": 6.17, "beta": 105.58}, "sites": [["Pd", "4i", 0.2761, 0, 0.3678], ["Pt", "4i", 0.089, 0, 0.4327], ["Pt", "4i", 0.1785, 0, 0.9091], ["Pt", "4i", 0.3654, 0, 0.827], ["Pt", "4i", 0.4545, 0, 0.2769], ["Ge", "2a", 0, 0, 0]], "relaxed_in": "r²SCAN", "starting_structure": "a calculated one from the Alexandria database"}, "ground_state": {"method": "r²SCAN", "program": "our DFT code", "energy_above_hull_meV_per_atom": 58, "magnetic_order": "none"}, "run_times": {"this_property": ["Our DFT code, r²SCAN single point with Bader charges (11 atoms, 600 k-points): 29 s on 16 vCPUs (Intel Xeon)."]}}